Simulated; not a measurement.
{"formula": "Tl2ScIO8", "space_group": "Cmmm", "property": "effective masses", "method": {"name": "r²SCAN without spin–orbit coupling or phonons, as the bare bands' conductivity masses, averaged over each edge's carriers at 300 K", "program": "The DFT code and BoltzTraP2 26.3.1"}, "notes": ["A carrier's mass is the harmonic mean over directions.", "The distance to the next band is the least at one k-point, among the states within 0.1 eV of the edge.", "Values are capped at 50 mₑ. A heavier mass is only rough, and the interpolation's noise can make it far too light.", "Coordinates of k are in the reciprocal axes of the conventional cell."], "caution": "Some of these results are doubtful; see the notes after them.", "values": {"electron_mass_mₑ": 0.29, "electron_masses_by_direction_mₑ": {"along a": 0.25, "along c": 0.27, "along b": 0.38}, "electron_density_of_states_mass_mₑ": 0.29, "effective_density_of_conduction_states_at_300_K_per_cm3": 3.8e+18, "conduction_bottom_at": "Γ", "distance_to_the_next_conduction_band_eV": 3.13, "hole_mass_mₑ": 1.0, "hole_masses_by_direction_mₑ": {"along a": 0.43, "along c": 1.6, "along b": "over 50"}, "hole_density_of_states_mass_mₑ": 3.8, "effective_density_of_valence_states_at_300_K_per_cm3": 1.9e+20, "valence_top_at": "near k = (0, 0.56, 0.5)", "distance_to_the_next_valence_band_eV": 0.24}, "structure": {"cell": {"a": 6.833, "b": 7.187, "c": 6.542}, "sites": [["Tl", "4k", 0, 0, 0.2469], ["Sc", "2b", 0.5, 0, 0], ["I", "2c", 0.5, 0, 0.5], ["O", "4g", 0.2076, 0, 0], ["O", "4h", 0.2205, 0, 0.5], ["O", "8n", 0, 0.3267, 0.2838]], "relaxed_in": "r²SCAN", "starting_structure": "a calculated one from the Alexandria database"}, "ground_state": {"method": "r²SCAN", "program": "dft", "energy_above_hull_meV_per_atom": 65, "magnetic_order": "none"}, "notes_on_the_results": {"notes": ["Holes, whose edge lies at a point near k = (0, 0.56, 0.5): 0.43 mₑ along a, 1.59 along c and 120 along b, with a harmonic mean of 1.01. Their density-of-states mass, with all bands and valleys, is 3.81 mₑ. At the edge's own wavevector, the next band lies 0.42 eV lower. Among the states within 0.1 eV of the edge, that vertical distance falls to about 0.24 eV.", "The gap of these bands, 0.76 eV, is well under HSE06's with spin–orbit coupling, 1.67, so a light band's mass is probably too light.", "The remaining notes are on the crystal's structure and ground state.", "The crystal's relaxation began in space group P2/m with 12 atoms in the primitive cell, and ended within 0.03 Å of the higher symmetry of space group Cmmm.", "At its size, the gap in r²SCAN is typically 20 to 40% too narrow, by our tests, and can be under half the real one."], "on_the_method": {"known_error": "These bands' gap is far from HSE06's, which our tests don't cover, and a light band's mass can then be off by a factor of two or more."}}, "run_times": {"this_property": ["r²SCAN single point with band energies, 5 runs (12 atoms, 150 k-points): from 10 s (bands at 108 k-points) to 40 s (bands at 262 k-points) on 16 vCPUs (Intel Xeon), summing to 93 s.", "r²SCAN single point with band energies (12 atoms, 150 k-points, bands at 1 k-point): 22 s on 4 vCPUs (Intel Xeon).", "BoltzTraP2, band interpolation and Boltzmann transport (12 atoms, 4 bands, 623 irreducible k-points): 10 s on 4 vCPUs (AMD EPYC).", "Together these used 27 vCPU-minutes."]}}